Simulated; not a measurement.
{"property": "binding of a point defect to a dislocation", "host": "ZnO", "host_structure": "wurtzite", "dislocation": "threading mixed (a+c) dislocation", "burgers_vector": "1/3⟨11-23⟩, 6.13 Å long", "line": "[0001]", "glide_plane": "{1-100}", "form": "a bonding from a further search", "defect": "Ag in place of Zn", "series": ["Substitutes for Zn, and its vacancy, at the threading mixed (a+c) dislocation in ZnO, by defect", "Ag in place of Zn at the dislocations of ZnO, by dislocation"], "definition": "The defect's energy in the perfect crystal less that at its best place found at the core, each over the same cell without it, so that a positive value means attraction. The defect is defined by the atoms added and removed, and may take any shape. The main value has the Fermi level at the middle of each method's own gap, and on each side the charge that HSE06 makes stable there, among those found. The cores' own bands keep their filling.", "cell": "A periodic cell of 672 atoms, 10.4 Å long along the line, has two straight dislocations of opposite sign. Each lies 17 Å from the nearest other, and the cell was strained to cancel its mean stress, except along the line. One dislocation takes the defect.", "method": "Plane-wave PAW DFT in our DFT code, at 0 K, with no vibrations or spin–orbit coupling. Every run has a cutoff of 330 eV (the middle of its fade, and below the program's default for many elements) and Gaussian smearing of 0.01 eV. r²SCAN relaxed the structures, at its own lattice. The values in HSE06 and a dielectric-dependent r²SCAN hybrid (23.0% exact exchange, which is 1/ε∞ in r²SCAN) are single points on those. Each supercell's energy follows our DFT code's search for lower electronic states, magnetic ones included. The reference is a perfect supercell of 672 atoms with the same length along the line. Forces are under 0.02 eV/Å, at the k-point (¼, ¼, ¼). Charged cells have Kumagai and Oba's correction, with r²SCAN's static permittivity (a mean of 9.1), and the two cells are aligned by the potential at the atoms farthest from the cores. A charge counts only where our own test finds its carriers bound to the defect, and not spread through the cell or along a core. A carrier that only a hybrid's own relaxation would trap is missed.", "search": "At the core the learned potential PET-MAD made 65 relaxations, from unlike sites and from random leaps. At each charge of the main search another learned potential relaxed 45 starts. DFT relaxed 20 structures: the lowest of those and some sites picked for their strain or bonding, and at other charges its own lowest and some with a bond opened. The perfect crystal was searched likewise, with 10 in DFT.", "known_errors": "This kind of calculation missed its small check against measurements. In Si, r²SCAN binds neutral O 44% and neutral B 90% more strongly than measured, and neutral Au 53% more weakly, though measurements average over sites. A weaker check of sites, mostly against images of nitride alloys, passed with 9 of 10: in eight cases in GaN, AlN and diamond (four from one experiment) r²SCAN puts the solute on the observed side of the core, as its size alone would, and in GaN it picks the dislocation that gathers more Al, but not the one that gathers more Mg. Binding energies in other hosts, and the charge levels, are unchecked. In 15 repeats, a cell with 1.8 times the atoms changed r²SCAN's binding by 0.025 eV (3%) on average, and by up to 0.08 eV (20%) for a charged dopant in GaAs. In 5, a longer line changed it by 0.016 eV (1%) on average. In 29 random cases, two searches from different seeds, one twice as wide and neither with exchanges of atoms, gave main values within 0.05 eV in 25. For a vacancy and an interstitial in SiC they differed by 0.6 and 0.7 eV (19 and 66%). In 6 cases the energy at some charge differed by over 0.1 eV, so the other charges and the levels are less sure. On 67 bindings in 14 semiconductors, r²SCAN in VASP differed by 0.024 eV (2%) on average, and at most by 0.18 eV (43%), for Cu in InP. That leaves out five in which VASP ended in another spin state, and those in which it gave no value. In 58 tests of r²SCAN, PBEsol and RPBE on small cells, these settings gave forces within 0.5% of those at 600 eV with the default cores.", "charge": {"in_the_perfect_crystal": -1}, "binding_energy_eV": {"r²SCAN": 1.06, "HSE06": 1.12, "dielectric-dependent r²SCAN hybrid": 1.08}, "by_charge": {"+3": {"r²SCAN at the core": "leaves holes in a band", "r²SCAN in the perfect crystal": "leaves holes in a band"}, "+1": {"r²SCAN at the core": "5 O at 2.01–2.40 Å, 0.0 μB, and metastable, as freeing carriers to a band gains 0.06 eV", "r²SCAN in the perfect crystal": "4 O at 2.17–2.23 Å, 2.0 μB"}, "0": {"r²SCAN at the core": "4 O at 2.13–2.42 Å, 1.0 μB", "r²SCAN in the perfect crystal": "4 O at 2.12–2.30 Å, 1.0 μB", "binding_eV": {"r²SCAN": 1.18, "HSE06": 1.26}}, "−1": {"r²SCAN at the core": "4 O + 1 Zn at 2.22–2.73 Å, 0.0 μB", "r²SCAN in the perfect crystal": "4 O at 2.29–2.30 Å, 0.0 μB", "binding_eV": {"r²SCAN": 1.1, "HSE06": 1.1}}}, "charge_levels": {"about": "Transitions between the charges that count, in eV above the perfect crystal's valence edge, so with no shallow, hydrogen-like ones. HSE06 has only the charges that r²SCAN makes stable, or nearly so, in or near its gap, at the core or in the crystal. The core's are given only within the window in which the clean core stays neutral, as judged by the clean array's bands and by opening or forming a bond to trap two carriers, with like trials of one. Here it's narrowed by a deeper trap, which separate runs found by relaxing a guest's charged form without the guest.", "r²SCAN": {"crystal's_gap": 1.26, "in_the_perfect_crystal": {"0/−1": 0.5}, "window": [0.11, 1.19], "at_the_core": {"0/−1": 0.59}, "binding_eV_with_the_Fermi_level_at_the_window's_ends": [1.18, 1.1]}, "HSE06": {"crystal's_gap": 2.54, "in_the_perfect_crystal": {"+1/0": 0.01, "0/−1": 1.13}, "window": [0.33, 2.45], "at_the_core": {"+1/0": 0.41, "0/−1": 1.29}, "binding_eV_with_the_Fermi_level_at_the_window's_ends": [1.34, 1.1]}}, "by_place": {"about": "r²SCAN's binding at each unlike place that it relaxed, with the charge −1 there and in the perfect crystal.", "columns": ["x from the core's middle (Å)", "y", "the clean site's volume (% over the crystal's)", "nearest atoms", "binding (eV)"], "rows": [[1.9, -4.4, 3.8, "4 O + 1 Zn at 2.22–2.73 Å", 1.1], [0.3, -4.7, 7.2, "4 O + 1 Zn at 2.21–2.74 Å", 1.03], [0.5, 2.9, 5.8, "4 O + 3 Zn at 2.23–2.77 Å", 0.96], [1.0, 1.2, -2.0, "5 O + 1 Zn at 2.22–2.72 Å", 0.56], [-0.5, 1.0, -8.4, "4 O at 2.21–2.46 Å", 0.53], [8.4, -10.0, 0.2, "4 O at 2.28–2.32 Å", 0.04, "between the dislocations"]]}, "structures_in_r²SCAN": {"about": "Of the main states. Atoms are given in Å from the guest, with z along the line, and at the core y normal to {1-100}. The crystal's nearest neighbours are 1.97 Å apart. A Löwdin charge depends on its basis, and suits only a comparison of the two places.", "clean_core": {"period_ang": 5.21, "in_5.21_ang_of_line": {"rings_of_3_4_5_or_7_atoms": {"4": 2}, "atoms_without_their_four_usual_neighbours": {"Zn bonded to 3 O": 1, "Zn bonded to 5 O": 1}}, "shortest_and_longest_bonds_ang": {"Zn–O": [1.88, 2.33]}, "least_and_greatest_bond_angle_deg": [82, 165]}, "at_the_core": {"ang_from_the_core's_middle": 3.0, "side": "the extra half-plane's (compressed)", "clean_site's_Voronoi_volume_percent_over_the_crystal's": 5.8, "clean_site's_neighbours": {"O": 3}, "electron's_potential_energy_at_the_clean_site_over_the_far_atoms'_eV": -0.89, "nearest_atoms": "4 O at 2.13–2.42 Å", "ang_off_its_site": 0.45, "host_atoms_that_moved_over_0.3_bonds": 0, "Lowdin_charge_e": 0.88, "moment_added_to_the_cell_muB": 1.0, "guest's_Hirshfeld_moment_muB": 0.32, "atoms": ["Ag 0.00 0.00 0.00", "O -1.71 1.24 -0.30", "O -0.31 0.08 2.11", "O 1.31 1.31 -1.22", "O 0.91 -2.15 0.61", "Zn 1.33 1.13 2.13", "Zn -1.02 -2.14 1.41", "Zn 0.92 -2.27 -1.40", "Zn -1.49 1.15 -2.27", "O 2.84 0.36 1.08", "O -1.03 -2.21 -1.87", "Zn 2.93 0.26 -0.89", "O -2.70 -1.58 0.55", "Zn -3.13 0.31 0.79", "Zn 2.61 -1.56 1.39", "Zn 1.45 3.03 -0.35", "O -0.24 0.13 -3.39", "Zn -2.75 -1.45 -1.43", "O 2.59 -1.45 -1.85", "Zn -1.66 3.10 0.23"]}, "in_the_perfect_crystal": {"nearest_atoms": "4 O at 2.29–2.30 Å", "ang_off_its_site": 0.03, "host_atoms_that_moved_over_0.3_bonds": 0, "Lowdin_charge_e": 0.65, "moment_added_to_the_cell_muB": 0.0, "charge_correction_eV": 0.06, "atoms": ["Ag 0.00 0.00 0.00", "O 0.00 0.00 2.29", "O 0.00 2.15 -0.81", "O -1.86 -1.08 -0.81", "O 1.87 -1.08 -0.81", "Zn -1.65 -0.95 2.56", "Zn 0.00 1.90 2.56", "Zn 1.65 -0.95 2.56", "Zn -3.26 0.00 -0.06", "Zn -1.63 2.82 -0.06", "Zn -1.63 -2.82 -0.06", "Zn 1.63 2.82 -0.06", "Zn 3.26 0.00 -0.06", "Zn 1.63 -2.82 -0.06", "Zn -1.61 -0.93 -2.71", "Zn 0.00 1.86 -2.71", "Zn 1.62 -0.93 -2.71", "O 0.00 0.00 -3.35"]}}, "run_times": ["r²SCAN relaxation of the host alone in the dipole's cell, with a search for lower electronic states, in our DFT code (672 atoms): 1,126 s on 32 vCPUs (AMD EPYC).", "a search of a defect's sites and shapes, with the learned potential PET-MAD, 2 runs (672 atoms): 183 to 253 s each on 16 vCPUs (AMD EPYC).", "r²SCAN relaxation of the defect in the dipole's cell, with a search for lower electronic states, in our DFT code, 20 runs (672 atoms): 50 to 358 s each on one H100.", "relaxations with a learned potential, and not DFT, 8 runs (672 atoms): 4 to 22 s each on one shared H100.", "r²SCAN relaxation of the host after the guest has left, in the dipole's cell, with a search for lower electronic states, in our DFT code, 3 runs (672 atoms): 43 to 45 s each on one H100.", "HSE06 single point of the defect in the dipole's cell, with a search for lower electronic states, in our DFT code, 3 runs (672 atoms): 89 to 113 s each on one H100.", "HSE06 single point of the host alone in the dipole's cell, with a search for lower electronic states, in our DFT code (672 atoms): 87 s on one H100.", "r²SCAN relaxation of carriers that the clean core traps, in the dipole's cell, with a search for lower electronic states, in our DFT code, 6 runs (672 atoms): 1,038 to 6,710 s each on 32 vCPUs (AMD EPYC, Intel Xeon).", "dielectric-dependent r²SCAN hybrid single point of the defect in the dipole's cell, with a search for lower electronic states, in our DFT code (672 atoms): 150 s on one H100.", "dielectric-dependent r²SCAN hybrid single point of the host alone in the dipole's cell, with a search for lower electronic states, in our DFT code (672 atoms): 110 s on one H100.", "r²SCAN relaxation of the host alone in the perfect supercell, with a search for lower electronic states, in our DFT code (672 atoms): 620 s on 32 vCPUs (AMD EPYC).", "r²SCAN relaxation of the defect in the perfect supercell, with a search for lower electronic states, in our DFT code, 10 runs (672 atoms): 51 to 352 s each on one H100.", "HSE06 single point of the defect in the perfect supercell, with a search for lower electronic states, in our DFT code, 3 runs (672 atoms): 88 to 278 s each on one H100.", "HSE06 single point of the host alone in the perfect supercell, with a search for lower electronic states, in our DFT code (672 atoms): 86 s on one H200.", "dielectric-dependent r²SCAN hybrid single point of the defect in the perfect supercell, with a search for lower electronic states, in our DFT code (672 atoms): 111 s on one H100.", "dielectric-dependent r²SCAN hybrid single point of the host alone in the perfect supercell, with a search for lower electronic states, in our DFT code (672 atoms): 106 s on one H200."]}